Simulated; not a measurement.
{"formula": "PrOBr", "space_group": "P4/nmm", "property": "point defect", "of": {"defect": "Br on O's site"}, "method": {"name": "HSE06 supercell at one k-point, with the atoms held where r²SCAN+rVV10 left them after a search in PBEsol, and corrected for its size", "program": "VASP 6.6.1, with our DFT code for the band gap and the permittivities, and pydefect 0.10.1 for the correction"}, "notes": ["Charges from +1 to −1 were calculated, in a supercell of 48 atoms whose images lie 11.0 Å apart. There, at one mean-value k-point, away from Γ, VASP relaxed nine defect structures with PBEsol, and then, with r²SCAN+rVV10, the best at each charge that the defect held. A relaxation stops, often at its first step in the second functional, once it is predicted to gain under 4 meV more in the first or 8 meV in the second, and that gain is counted. One that runs out of steps may have up to 50 meV left. The size correction (after Kumagai and Oba) uses a static permittivity of 10.6 to 13.8 by axis.", "Only the nearest neighbours are listed, so longer bonds may be left out.", "The remaining notes are on the crystal's structure and ground state.", "Pr is calculated as trivalent, with its 4f electrons held in the core, so their moment and levels are left out. Its PAW file is pslibrary's, regenerated with an added f projector that was set by agreement with VASP.", "Pr's filled 4f level can really lie above the anions' bands, and narrow the gap greatly.", "The gap in r²SCAN+rVV10 is usually too narrow, unless a real 4f level lies inside it."], "caution": "Some of these results are doubtful; see the notes after them.", "structure": {"origin_choice": 2, "cell": {"a": 4.107, "c": 7.364}, "sites": [["Pr", "2c", 0.25, 0.25, 0.1613], ["O", "2a", 0.75, 0.25, 0], ["Br", "2c", 0.25, 0.25, 0.636]], "relaxed_in": "r²SCAN+rVV10", "starting_structure": "a measured one from the Crystallography Open Database"}, "values": {"host_band_gap_eV": 5.53, "stable_charges": [1, 0], "further_charges_may_be_stable": true, "transition_levels": [{"charges": "+1/0", "above_valence_band_eV": 4.96, "below_conduction_band_eV": 0.57}]}, "ground_state": {"method": "r²SCAN+rVV10", "program": "our DFT code", "energy_above_hull_meV_per_atom": 0, "magnetic_order_without_4f_moments": "none"}, "notes_on_the_results": {"notes": ["VASP then ran HSE06 on two of the defect's structures and on the perfect cell, with the atoms held. Those are the states that were stable in r²SCAN or might become so, and the hybrid hasn't tested any other charge. The valence-band top is the perfect cell's highest level, moved by r²SCAN's step from its k-point to the true top, and the gap of 5.5 eV is HSE06's by our DFT code. The 4f electrons of Pr are held in the core, so any band edge, level or trapping that they would bring is left out.", "As the Fermi level rises through the gap, the defect's charge goes from +1 to 0. (+1/0) lies 4.96 eV above the valence-band top and 0.57 eV below the conduction-band bottom. No negative state was found to be stable in the gap (but no starting structure put a second electron into the first one's distortion).", "Counting from the valence-band top, the study from r²SCAN+rVV10's energies, in the same gap, has (+1/0) at 4.80 eV. That study's energy at a charge of 0 isn't plain r²SCAN's, whose self-interaction tends to spread a carrier. The trapped electron's energy is taken from its orbital, as calculated in the same structure without that carrier.", "At a charge of +1, it has 4 Pr at 2.75 Å and 4 O at 2.92 Å, where O had 4 Pr at 2.37 Å and 4 O at 2.90 Å. At a charge of 0, with one unpaired electron and 72% of the atoms' spin on one Pr, it has 4 Pr at 2.77 to 2.81 Å, 4 O at 2.86 to 3.11 Å and 2 Br at 3.33 Å, where O had 4 Pr at 2.37 Å, 4 O at 2.90 Å and 2 Br at 3.38 Å, and lies 0.3 Å off the site, and one Pr atom has moved 0.7 Å away from the defect's site.", "With self-interaction taken out, the study in r²SCAN traps an electron 0.73 eV from the conduction-band bottom, at a charge of 0. Methods can differ by half an eV or more on such a carrier, even on one structure.", "At a charge of −1 the extra electrons spread widely from each of the search's usual starting structures that settled in PBEsol, whose conduction band lies too low. So three distorted starting structures were relaxed again at a k-point where that band lies 0.24 eV higher. None gave a settled structure with those electrons localised in the gap. A DX centre isn't ruled out.", "HSE06 often makes so wide a gap too narrow, by a few tenths of an eV or, in the widest, by over 2 eV, so levels may lie further from one edge or both than is given, and one just inside the true gap may be missed."], "on_the_method": {"known_error": "This sort of defect wasn't checked systematically, but donors' levels deeper than 0.1 eV were 0.3 eV from measured ones on average, and anion vacancies' 0.5 eV."}}, "run_times": {"this_property": ["Our DFT code, r²SCAN single point, 2 runs (6 atoms): 6 s (64 k-points) and 9 s (294 k-points) on 4 vCPUs (AMD EPYC).", "Our DFT code, r²SCAN single point with band energies, 3 runs (6 atoms): from 5 s (144 k-points, bands at 4 k-points) to 8 s (64 k-points, bands at 66 k-points) on 4 vCPUs (AMD EPYC), summing to 20 s.", "Our DFT code, HSE06 single point with band energies (6 atoms, 75 k-points, bands at 3 k-points): 34 s on 16 vCPUs (AMD EPYC).", "Our DFT code, r²SCAN DFPT Γ-point phonons, permittivity and Born charges with their ground state (6 atoms, 64 k-points, 64-point k-mesh for the field's response in a reduced basis, 288-point k-mesh for the sum of the electric susceptibility): 91 s on 4 vCPUs (AMD EPYC).", "pydefect, finite-size charge corrections, 13 runs: 2 to 4 s each on 4 vCPUs (AMD EPYC), summing to 32 s.", "Its runs, timed or not, include those on the perfect crystal, and the semilocal search for the defect's structures."]}}